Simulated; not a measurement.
{"formula": "BaMn4O8", "space_group": "I4/m", "property": "band gap", "method": {"name": "HSE06, without phonons or spin–orbit coupling", "program": "dft"}, "notes": ["HSE06 exaggerates a metal's splitting of the spins, and can make a half-metal of one that really has no such gap, or no moments.", "The calculation keeps the crystal's symmetry, so it could miss a gap that needs orbitals or charges to order, or atoms to pair.", "The remaining notes are on the crystal's structure and ground state.", "r²SCAN+U can choose the wrong magnetic order, or give one to a crystal that really has none."], "caution": "Some of these results are doubtful; see the notes after them.", "values": {"band_gap_eV": 0.0, "gap_of_one_spin_eV": 4.39, "sizes_of_the_largest_moments_within_atomic_spheres_μB": {"Mn": 3.08}}, "structure": {"cell": {"a": 9.622, "c": 3.11}, "sites": [["Ba", "2a", 0, 0, 0], ["Mn", "8h", 0.1516, 0.3361, 0], ["O", "8h", 0.0418, 0.6675, 0], ["O", "8h", 0.3055, 0.6507, 0]], "relaxed_in": "r²SCAN+U (U = 1.7 eV on Mn)", "starting_structure": "a calculated one from the Materials Project"}, "ground_state": {"method": "r²SCAN+U", "program": "dft", "energy_above_hull_meV_per_atom": 56, "band_gap_eV": 0.0, "magnetic_order": "ferromagnetic"}, "notes_on_the_results": {"notes": ["It is a half-metal in HSE06: the minority spin has a gap of 4.39 eV, with the Fermi level about 2.3 eV above the gap's lower edge.", "In r²SCAN+U it is a half-metal too.", "The remaining notes are on the crystal's structure and ground state.", "The crystal's relaxation began in space group C2/m with 13 atoms in the primitive cell, and ended within 0.03 Å of the higher symmetry of space group I4/m.", "Another structure of this formula, one from the Materials Project in space group P-1, lies 23 meV per atom below the crystal.", "The crystal comes out as a metal with its U, which suits insulators: a U favours moments, and an order of charges or orbitals that would open a gap can be missed."], "on_the_method": {"known_error": "In our tests HSE06 and r²SCAN disagreed on which magnets are half-metals, as on Co₂MnSi and Co₂FeSi, and we have no test of one spin's gap against measurement."}}, "run_times": {"this_property": ["HSE06 single point with band energies, 2 runs (13 atoms, 120 k-points, bands at 7 k-points, spin-polarised): 5.6 to 6.3 min each on 16 vCPUs.", "PBEsol+U single point, 2 runs (13 atoms, 24 k-points, spin-polarised): 4 s each on 4 vCPUs (AMD EPYC).", "PBEsol+U search for the lowest filling of the orbitals (13 atoms, 24 k-points, spin-polarised, light settings): 5 s on 4 vCPUs (AMD EPYC).", "Together these used 3.2 vCPU-hours."]}}